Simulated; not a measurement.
{"material": "a (111) superlattice of rock-salt MgO and BeO, with 4 and 2 planes of cations in turn, stress-free", "wanted": "its energy against competing phases", "series": ["a (hkl) superlattice of rock-salt MgO and BeO, with 4 and 2 planes of cations in turn, stress-free: the layers' plane changes", "a (111) superlattice of rock-salt MgO and BeO, stress-free: the number of planes of each changes"], "method": "Plane-wave PAW DFT in VASP 6.6.1 (a patched build, r10), at 0 K and without spin, in a neutral periodic cell, Mg₁₆Be₈O₂₄. It has a cutoff of 600 eV, mostly the GW potentials, a correction for Pulay stress, and 36 k-points, moved a quarter of a step off Γ. The learned potential PET-MAD searched for distortions from 34 shaken starts, and PBEsol relaxed its lowest 2 minima and went on from the lowest. Each functional relaxed the atoms and the lattice itself, and went on downhill wherever a vibration at Γ was unstable, alone or with a strain, whose stiffness was taken from the learned potential. So only distortions with this cell's period were tried. PBEsol then relaxed the cell again from the lowest minimum of at least eight more searches, each four times as long as the first and from another seed. Its lowest may have another arrangement of the atoms, and the other functionals went on from that one. Lower forms may remain. Each other phase has its own search and relaxations, in a cell and on a k-mesh of its own. The wurtzite cell had no test of its vibrations in DFT. HSE06's energies are for the r²SCAN+rVV10 structures, as PBEsol's on a fine k-mesh plus the hybrid's change from it on a coarse one.", "definitions": "A formula unit is that of the undoped host, MgO, with its share of any added or missing atoms. Energies have no zero-point or thermal part, and no surfaces. A cell's framework is the bonds of the cations on Mg's sites, up to 1.3 times each one's mean length. The cell counts as its phase while it keeps most of the ideal framework's bonds, gains few others, and keeps roughly its shape, so it may be tilted, distorted, or rebuilt around a dopant. Coordinations are Hoppe's effective ones. Wurtzite includes its flattened form, in which each atom has five bonds. Other compounds of these elements, which weren't tried, may lie lower.", "known_errors": ["Against measurements, where the first method is judged by marks that were set beforehand.", "Whether (Be,Mg)O films grow as rock salt or as wurtzite, in r²SCAN+rVV10, PBEsol, the LDA and HSE06: it's right in 2, 2, 2 and 2 of 2 (mark 100%). That passes.", "No superlattice has a check against measurements.", "No energy of splitting has a check against measurements.", "In four cases, finer k-meshes moved these energies by up to 1.5 meV per formula unit (6% of that difference), and HSE06's by up to 4 meV (1% of that one).", "The learned potential slightly favours polar forms. Of the first 135 cells that were searched again from another seed, two ended lower, by 1 and 4 meV per formula unit. "], "a_formula_unit_could_split_into": {"rock-salt MgO": 0.667, "wurtzite BeO": 0.333}, "its energy over the compounds into which it could split, in meV per formula unit": {"r²SCAN+rVV10": 223.2, "PBEsol": 214.4, "LDA": 226.1, "HSE06": 217.5, "methods_agree_on_the_sign": "yes"}, "each_phase_in_r²SCAN+rVV10": {"rock-salt": {"space_group": "P2_1/m", "a_b_c_A": [3.975, 3.975, 4.418], "volume_per_formula_unit_A3": 17.44, "mean_bond_A_and_coordination": {"Mg": [2.077, 5.9], "Be": [1.653, 3.6]}, "framework's_bonds": {"ideal": 144, "lost": 16, "new": 0}, "largest_shift_from_an_ideal_site_A": 1.3, "HSE06_gap_eV": 6.92}, "rock-salt MgO": {"space_group": "Fm-3m", "a_b_c_A": [4.187, 4.187, 4.187], "volume_per_formula_unit_A3": 18.35, "mean_bond_A_and_coordination": {"Mg": [2.093, 6.0]}, "framework's_bonds": {"ideal": 48, "lost": 0, "new": 0}, "largest_shift_from_an_ideal_site_A": 0.0, "HSE06_gap_eV": 6.66}, "wurtzite BeO": {"space_group": "P6_3mc", "a_b_c_A": [2.691, 2.691, 4.37], "volume_per_formula_unit_A3": 13.7, "mean_bond_A_and_coordination": {"Be": [1.645, 4.0]}, "framework's_bonds": {"ideal": 16, "lost": 0, "new": 0}, "largest_shift_from_an_ideal_site_A": 0.03, "HSE06_gap_eV": 9.6}}, "run_times": ["a search with the learned potential PET-MAD, 3 runs (8 to 48 atoms): 26 to 397 s each on 16 vCPUs (AMD EPYC).", "PBEsol relaxation in VASP, 16 runs (48 atoms): 303 to 1,242 s each on 32 vCPUs (AMD EPYC, Intel Xeon).", "PBEsol forces on displaced atoms in VASP, 102 runs (48 atoms): 275 to 3,297 s each on 32 vCPUs (AMD EPYC, Intel Xeon).", "r²SCAN+rVV10 relaxation in VASP, 10 runs (48 atoms): 926 to 2,175 s each on 32 vCPUs (AMD EPYC, Intel Xeon).", "PBEsol permittivity and Born charges by perturbation theory in VASP, 4 runs (48 atoms): 1,512 to 2,500 s each on 32 vCPUs (AMD EPYC, Intel Xeon).", "r²SCAN+rVV10 forces on displaced atoms in VASP, 19 runs (48 atoms): 598 to 1,134 s each on 32 vCPUs (AMD EPYC, Intel Xeon).", "r²SCAN+rVV10 relaxation under constant forces in VASP, 13 runs (48 atoms): 913 to 2,760 s each on 32 vCPUs (AMD EPYC, Intel Xeon).", "PBEsol relaxation under constant forces in VASP, 3 runs (48 atoms): 388 to 521 s each on 32 vCPUs (AMD EPYC).", "LDA relaxation in VASP, 2 runs (48 atoms): 368 to 506 s each on 32 vCPUs (AMD EPYC, Intel Xeon).", "LDA forces on displaced atoms in VASP, 13 runs (48 atoms): 266 to 522 s each on 32 vCPUs (AMD EPYC, Intel Xeon).", "LDA permittivity and Born charges by perturbation theory in VASP, 2 runs (48 atoms): 1,660 to 2,204 s each on 32 vCPUs (AMD EPYC, Intel Xeon).", "LDA relaxation under constant forces in VASP, 3 runs (48 atoms): 328 to 470 s each on 32 vCPUs (AMD EPYC, Intel Xeon).", "a search with the learned potential PET-MAD, 16 runs (48 atoms): 211 to 443 s each on 32 vCPUs (AMD EPYC, Intel Xeon).", "r²SCAN+rVV10 levels on a fine mesh in VASP (48 atoms): 209 s on 32 vCPUs (AMD EPYC).", "PBEsol levels on a fine mesh in VASP, 2 runs (48 atoms): 94 to 196 s each on 32 vCPUs (AMD EPYC, Intel Xeon).", "LDA levels on a fine mesh in VASP (48 atoms): 95 s on 32 vCPUs (Intel Xeon).", "HSE06 single point in VASP, 3 runs (8 to 48 atoms): 30 to 465 s each on 32 vCPUs (AMD EPYC).", "dielectric-dependent hybrid single point in VASP (48 atoms): 507 s on 32 vCPUs (Intel Xeon).", "a relaxation with the learned potential PET-MAD (48 atoms): 46 s on 8 vCPUs (AMD EPYC).", "PBEsol relaxation in VASP, 4 runs (8 to 16 atoms): 9 to 29 s each on 16 vCPUs (AMD EPYC, Intel Xeon).", "PBEsol forces on displaced atoms in VASP (16 atoms): 86 s on 16 vCPUs (AMD EPYC).", "r²SCAN+rVV10 relaxation in VASP, 2 runs (8 to 16 atoms): 57 to 439 s each on 16 vCPUs (AMD EPYC, Intel Xeon).", "PBEsol permittivity and Born charges by perturbation theory in VASP (16 atoms): 111 s on 16 vCPUs (Intel Xeon).", "r²SCAN+rVV10 forces on displaced atoms in VASP (16 atoms): 383 s on 16 vCPUs (AMD EPYC).", "LDA relaxation in VASP, 2 runs (8 to 16 atoms): 5 to 36 s each on 16 vCPUs (Intel Xeon).", "LDA forces on displaced atoms in VASP (16 atoms): 42 s on 16 vCPUs (AMD EPYC).", "PBEsol levels on a fine mesh in VASP, 2 runs (8 to 16 atoms): 25 to 38 s each on 16 vCPUs (AMD EPYC, Intel Xeon)."]}